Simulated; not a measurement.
{"material": "amorphous Ba₀.₆Si₀.₄O₁.₄ on Ge₇Sn", "family": "amorphous insulators on silicon, germanium and other cubic channels", "design": {"channel": "Ge7Sn", "host": "Ba", "guest": "Si", "share": 0.4, "nitrogen": 0}, "what": "one cell of amorphous Ba₀.₆Si₀.₄O₁.₄", "formula": "Ba25O59Si17", "method": "Quenched from the melt with the learned potential PET-MAD, which also gave the vibrations, and relaxed with its cell in r²SCAN (our DFT code). The gap with vibrations is from one snapshot, so its difference from the gap at rest is noisy. A gap is at Γ. It passes over one filled level for every 20 anions, and up to as many empty ones that are spread over fewer than ten atoms. The optical permittivity is from r²SCAN in VASP.", "check_against_measurements": {"summary": "This method failed its check, against internal photoemission from one group on 12 channels and photoemission from seven groups on silicon. Between channels, a change in the insulator's conduction edge over the channel's valence edge was 0.68 eV off (root mean square), where 0.5 was allowed and predicting no change gives 0.70. A change of insulator was 0.69 eV off for electrons, against 0.64, and 0.87 for holes, against 0.92. Without silica, both were about twice as far off as predicting no change. Against internal photoemission, the conduction edges of insulators other than silica lay 0.5 eV too low on silicon, on average, and 0.5 eV too high on germanium. Barriers for holes were 0.7 eV too high on average, and Al₂O₃'s and HfO₂'s on silicon 0.9 to 2.3 eV too high. Nine of the alloy channels weren't compared, SiGe among them. The channel's gap, which the barrier for electrons subtracts, is unchecked, as are the density, the permittivity and the bonds.", "properties": {}}, "caveats": ["By our own rule, a cell is partly crystallised if its cations' strongest Bragg peak is over half a perfect crystal's. Glassy ones have 0.15 to 0.4 of it, and some lie between.", "The hybrid's gaps of these glasses can miss those of real films by about 2 eV either way. Silica's is 9.9 eV against a measured 8.9 (Afanas'ev and Stesmans, 2000)."], "quench_ps": 13.8, "partly_crystallised": false, "density_g_cm3": 4.417, "optical_permittivity_zz": 2.848, "gap_ev": {"r2scan": 4.279, "hse06": 5.181, "dielectric_dependent_pbe0": 6.785, "dielectric_dependent_pbe0_with_vibrations": 6.583}, "cations": {"Ba": {"anions_around": 6.64, "median_bond_angstrom": 2.771}, "Si": {"anions_around": 4.0, "median_bond_angstrom": 1.633}}, "largest_force_left_ev_angstrom": 0.12, "structure_from_learned_potential": {"lattice_angstrom": [[12.275, 0.0, 0.0], [0.0, 12.275, 0.0], [0.0, 0.0, 12.275]], "sites_fractional": [["O", 0.8031, 0.2433, 0.7694], ["Ba", 0.8082, 0.441, 0.642], ["Ba", 0.0726, 0.1782, 0.2083], ["O", 0.2538, 0.6389, 0.5314], ["Ba", 0.5804, 0.537, 0.3742], ["O", 0.0118, 0.5672, 0.0738], ["O", 0.0273, 0.9127, 0.9947], ["Ba", 0.9091, 0.115, 0.9415], ["O", 0.8788, 0.2419, 0.1866], ["O", 0.4718, 0.9928, 0.2589], ["Ba", 0.8539, 0.4111, 0.0694], ["O", 0.7478, 0.4147, 0.8709], ["O", 0.479, 0.6961, 0.9606], ["O", 0.8277, 0.95, 0.0707], ["Si", 0.016, 0.6636, 0.1627], ["Ba", 0.3394, 0.1415, 0.6129], ["O", 0.2755, 0.7891, 0.9484], ["O", 0.6791, 0.1929, 0.4052], ["Ba", 0.7228, 0.1069, 0.1888], ["O", 0.2154, 0.0963, 0.9921], ["O", 0.9527, 0.626, 0.2768], ["Ba", 0.1489, 0.9507, 0.8223], ["O", 0.5303, 0.3398, 0.3473], ["Si", 0.8203, 0.9058, 0.7063], ["O", 0.511, 0.9341, 0.6659], ["O", 0.3856, 0.5182, 0.8714], ["O", 0.7324, 0.9263, 0.3332], ["O", 0.5854, 0.2696, 0.826], ["O", 0.2956, 0.8822, 0.3088], ["O", 0.736, 0.2285, 0.9793], ["Ba", 0.6035, 0.0136, 0.4953], ["Si", 0.1681, 0.2033, 0.9291], ["Si", 0.0211, 0.8145, 0.6217], ["O", 0.3999, 0.5412, 0.0874], ["O", 0.7534, 0.709, 0.301], ["O", 0.7204, 0.8484, 0.7684], ["O", 0.3201, 0.854, 0.7147], ["Si", 0.5173, 0.921, 0.1573], ["O", 0.4661, 0.8828, 0.8776], ["Ba", 0.266, 0.6512, 0.7558], ["Si", 0.7121, 0.2798, 0.8597], ["O", 0.1101, 0.5293, 0.83], ["O", 0.7724, 0.6206, 0.9229], ["O", 0.8924, 0.7998, 0.6574], ["Si", 0.4582, 0.561, 0.9719], ["Ba", 0.3266, 0.3053, 0.3737], ["O", 0.7923, 0.9779, 0.5976], ["Si", 0.8274, 0.5986, 0.3182], ["Ba", 0.1504, 0.3644, 0.7172], ["Ba", 0.6019, 0.7391, 0.6331], ["O", 0.6498, 0.5575, 0.7497], ["Ba", 0.0695, 0.5617, 0.4474], ["Si", 0.5918, 0.2832, 0.4502], ["O", 0.8384, 0.5586, 0.4436], ["Ba", 0.338, 0.6784, 0.2348], ["O", 0.4647, 0.584, 0.5625], ["O", 0.0856, 0.272, 0.0103], ["Ba", 0.6902, 0.8228, 0.9671], ["Si", 0.6862, 0.5353, 0.875], ["O", 0.0962, 0.1674, 0.8193], ["O", 0.9883, 0.1692, 0.4311], ["O", 0.8977, 0.9752, 0.7882], ["O", 0.5765, 0.9974, 0.0715], ["Si", 0.4189, 0.9299, 0.7574], ["Ba", 0.9754, 0.6798, 0.8834], ["O", 0.059, 0.9423, 0.6056], ["O", 0.9394, 0.7653, 0.1169], ["Ba", 0.9315, 0.9356, 0.4076], ["O", 0.593, 0.8201, 0.205], ["Ba", 0.1994, 0.4655, 0.0035], ["Ba", 0.4487, 0.1527, 0.947], ["Si", 0.3503, 0.0028, 0.3231], ["Ba", 0.941, 0.1291, 0.6484], ["Ba", 0.2496, 0.8467, 0.5139], ["Ba", 0.8394, 0.3276, 0.3672], ["O", 0.2677, 0.2828, 0.8881], ["O", 0.9932, 0.353, 0.5495], ["O", 0.5836, 0.516, 0.9591], ["Si", 0.0673, 0.271, 0.4685], ["Ba", 0.4949, 0.4114, 0.6992], ["O", 0.0915, 0.7611, 0.7192], ["O", 0.5922, 0.7813, 0.421], ["Si", 0.946, 0.8999, 0.0986], ["O", 0.6586, 0.3818, 0.5148], ["O", 0.1036, 0.3407, 0.3608], ["O", 0.9997, 0.9609, 0.2042], ["O", 0.3746, 0.0236, 0.4508], ["Ba", 0.2015, 0.9235, 0.1192], ["O", 0.0382, 0.7618, 0.5014], ["O", 0.3686, 0.0478, 0.7906], ["O", 0.4182, 0.8559, 0.0909], ["O", 0.2798, 0.098, 0.2658], ["Si", 0.3467, 0.546, 0.5134], ["O", 0.3577, 0.5244, 0.3814], ["O", 0.5012, 0.2319, 0.533], ["Si", 0.6692, 0.8121, 0.3199], ["Si", 0.4026, 0.8045, 0.9649], ["O", 0.3087, 0.4347, 0.5783], ["O", 0.1379, 0.6974, 0.1961], ["O", 0.7745, 0.5018, 0.247], ["O", 0.1714, 0.2284, 0.5376]]}, "structure_after_r2scan": {"lattice_angstrom": [[12.361, 0.098, 0.252], [0.098, 12.357, -0.318], [0.252, -0.318, 11.962]], "sites_fractional": [["O", 0.8648, 0.3335, 0.7468], ["Ba", 0.8419, 0.5202, 0.6141], ["Ba", 0.074, 0.1794, 0.2142], ["O", 0.2863, 0.6619, 0.5008], ["Ba", 0.5789, 0.5059, 0.3502], ["O", 0.029, 0.5584, 0.0999], ["O", 0.0161, 0.8966, 0.0091], ["Ba", 0.9144, 0.1005, 0.9806], ["O", 0.8686, 0.223, 0.1787], ["O", 0.469, 0.0015, 0.2607], ["Ba", 0.8746, 0.4003, 0.0515], ["O", 0.7012, 0.4119, 0.883], ["O", 0.4604, 0.725, 0.927], ["O", 0.8199, 0.9319, 0.0978], ["Si", 0.0187, 0.6586, 0.1903], ["Ba", 0.3247, 0.1794, 0.6658], ["O", 0.2585, 0.8116, 0.94], ["O", 0.6934, 0.1734, 0.4377], ["Ba", 0.7107, 0.0923, 0.2236], ["O", 0.1566, 0.1013, 0.9989], ["O", 0.9372, 0.6335, 0.3021], ["Ba", 0.1177, 0.9497, 0.8301], ["O", 0.5591, 0.2959, 0.3322], ["Si", 0.8015, 0.8929, 0.728], ["O", 0.4916, 0.0391, 0.7091], ["O", 0.4166, 0.5196, 0.8697], ["O", 0.695, 0.9029, 0.3475], ["O", 0.6643, 0.2431, 0.7422], ["O", 0.296, 0.8919, 0.3222], ["O", 0.7783, 0.2272, 0.9226], ["Ba", 0.5818, 0.0176, 0.5128], ["Si", 0.1398, 0.2066, 0.9233], ["Si", 0.0078, 0.782, 0.6434], ["O", 0.4118, 0.5842, 0.0862], ["O", 0.7355, 0.7053, 0.2553], ["O", 0.6973, 0.8554, 0.8023], ["O", 0.4278, 0.8308, 0.6642], ["Si", 0.5081, 0.9286, 0.1484], ["O", 0.4301, 0.9253, 0.8733], ["Ba", 0.2893, 0.6443, 0.7481], ["Si", 0.7551, 0.2998, 0.8167], ["O", 0.1439, 0.5381, 0.8503], ["O", 0.8112, 0.5945, 0.9105], ["O", 0.9008, 0.7982, 0.7346], ["Si", 0.469, 0.5959, 0.9652], ["Ba", 0.3437, 0.2811, 0.3839], ["O", 0.7685, 0.902, 0.5979], ["Si", 0.806, 0.6056, 0.3092], ["Ba", 0.0909, 0.3762, 0.7353], ["Ba", 0.604, 0.7258, 0.6125], ["O", 0.6689, 0.5679, 0.7448], ["Ba", 0.1147, 0.5541, 0.4252], ["Si", 0.6031, 0.2726, 0.4562], ["O", 0.7681, 0.6049, 0.4394], ["Ba", 0.3596, 0.694, 0.269], ["O", 0.4742, 0.5635, 0.5568], ["O", 0.0671, 0.2957, 0.0036], ["Ba", 0.7059, 0.7826, 0.9998], ["Si", 0.6994, 0.5426, 0.8712], ["O", 0.0666, 0.1634, 0.8157], ["O", 0.9904, 0.1973, 0.4327], ["O", 0.8457, 0.0064, 0.7836], ["O", 0.588, 0.9909, 0.0684], ["Si", 0.4106, 0.9424, 0.7388], ["Ba", 0.0059, 0.6793, 0.9115], ["O", 0.0278, 0.8969, 0.584], ["O", 0.9431, 0.7542, 0.1364], ["Ba", 0.8955, 0.8492, 0.4151], ["O", 0.5695, 0.8173, 0.1883], ["Ba", 0.2289, 0.4569, 0.0071], ["Ba", 0.628, 0.0677, 0.8635], ["Si", 0.3464, 0.0127, 0.3311], ["Ba", 0.9298, 0.1349, 0.6415], ["Ba", 0.2479, 0.8671, 0.5343], ["Ba", 0.8381, 0.3252, 0.3676], ["O", 0.2428, 0.2694, 0.8686], ["O", 0.0035, 0.3961, 0.5261], ["O", 0.603, 0.585, 0.9646], ["Si", 0.0757, 0.2912, 0.4685], ["Ba", 0.5301, 0.4074, 0.6956], ["O", 0.1103, 0.7571, 0.7189], ["O", 0.554, 0.7384, 0.3869], ["Si", 0.9394, 0.8879, 0.122], ["O", 0.664, 0.3825, 0.503], ["O", 0.1356, 0.3356, 0.3552], ["O", 0.9898, 0.9507, 0.2293], ["O", 0.3683, 0.0492, 0.4595], ["Ba", 0.1898, 0.9222, 0.1364], ["O", 0.9818, 0.6842, 0.554], ["O", 0.2884, 0.9864, 0.7202], ["O", 0.4032, 0.8781, 0.0838], ["O", 0.2724, 0.0971, 0.2679], ["Si", 0.3548, 0.5463, 0.506], ["O", 0.3654, 0.4999, 0.3742], ["O", 0.4991, 0.245, 0.5386], ["Si", 0.6383, 0.7936, 0.3033], ["Si", 0.3841, 0.8322, 0.9529], ["O", 0.284, 0.4667, 0.5839], ["O", 0.1312, 0.6977, 0.2401], ["O", 0.7858, 0.493, 0.2412], ["O", 0.1594, 0.2459, 0.5569]]}, "run_times": ["r²SCAN and HSE06 on the channel's crystal in our DFT code (8 atoms): 55 s on 16 vCPUs (Intel Xeon).", "melt, quench and vibrations of the glass with PET-MAD, 6 runs (101 atoms): 2,441 to 2,555 s each on 4 vCPUs (AMD EPYC).", "r²SCAN relaxation of the glass in our DFT code, 6 runs (101 atoms): 226 to 687 s each on 16 vCPUs (AMD EPYC, Intel Xeon).", "levels of the glass in our DFT code, once with HSE06 and twice with dielectric-dependent PBE0, 6 runs (101 atoms): 217 to 261 s each on 16 vCPUs (AMD EPYC).", "melt and quench of the insulator on the channel with PET-MAD, 10 runs (236 atoms): 516 to 1,487 s each on 16 vCPUs (AMD EPYC, Intel Xeon).", "r²SCAN relaxation of the stack in our DFT code, 10 runs (236 atoms): 444 to 977 s each on 16 vCPUs (AMD EPYC, Intel Xeon)."]}